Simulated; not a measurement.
{"formula": "NaFe(PO4)F", "space_group": "Pbcn", "property": "Bader charges", "method": {"name": "r²SCAN+U (U = 2.5 eV on Fe), with Bader's analysis of the density", "program": "our DFT code", "known_error": "In our tests on over 100 crystals, our DFT code's and VASP's mean charges of an element differed by 0.01 e in the median, and by about 0.3 e at most, in perchlorates, where our DFT code's match a calculation with all the electrons."}, "notes": ["Sites are numbered by element in the order of the structure's list, and are given only where an element's atoms differ by 0.05 e or more.", "A Bader charge is not an oxidation state: in a salt it's usually smaller, and in an alloy it also counts how the atoms share the space.", "Our own script averages the atoms' charges, and gives any maximum of the density on a bond between two like atoms of a non-metal or metalloid to those atoms.", "The remaining notes are on the crystal's structure and ground state.", "A real form can lie above another if it is made at high pressure or temperature. DFT can also misrank two forms, as r²SCAN puts rutile above anatase, and hcp Co above bcc.", "In our tests on oxides, the gap in r²SCAN with a U missed measured ones by 0.5 eV on average, and was about as often too wide as too narrow.", "r²SCAN+U can choose the wrong magnetic order, or give one to a crystal that really has none."], "caution": "The crystal's structure or ground state is in some doubt; see the notes after the results.", "structure": {"cell": {"a": 5.091, "b": 14.116, "c": 11.387}, "sites": [["Na", "8d", 0.2407, 0.2524, 0.1591], ["Fe", "8d", 0.2155, 0.0218, 0.6672], ["P", "8d", 0.1995, 0.3882, 0.9049], ["O", "8d", 0.0959, 0.411, 0.6173], ["O", "8d", 0.1441, 0.0299, 0.345], ["O", "8d", 0.2304, 0.2073, 0.3567], ["O", "8d", 0.2546, 0.3926, 0.038], ["F", "4c", 0, 0.4126, 0.25], ["F", "4c", 0, 0.8763, 0.25]], "relaxed_in": "r²SCAN+U (U = 2.5 eV on Fe)", "starting_structure": "a measured one from the Crystallography Open Database"}, "values": {"mean_charges_e": {"Na": 0.91, "Fe": 2.05, "P": 3.88, "O": -1.52, "F": -0.76}, "charges_of_unlike_sites_e": {"O1": -1.5, "O2": -1.5, "O3": -1.58, "O4": -1.5}, "mean_basin_volumes_Å3": {"Na": 9.1, "Fe": 7.7, "P": 2.8, "O": 16.8, "F": 13.6}}, "ground_state": {"method": "r²SCAN+U", "program": "our DFT code", "energy_above_hull_meV_per_atom": 48, "magnetic_order": "antiferromagnetic"}, "notes_on_the_results": {"notes": ["The remaining notes are on the crystal's structure and ground state.", "The crystal lies 48 meV per atom above another structure of this formula, one from our own calculations in space group C2/c."]}, "run_times": {"this_property": ["Our DFT code, r²SCAN+U single point with Bader charges (128 atoms, 24 k-points, spin-polarised): 7.8 min on 32 vCPUs (Intel Xeon)."]}}